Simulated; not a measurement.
{"formula": "HgGa4P4Se", "space_group": "R3m", "property": "point defect", "of": {"defect": "P vacancy", "site": ["P", "3a", 0, 0, 0.0494]}, "method": {"name": "HSE06 supercell at one k-point, with the atoms held where r²SCAN left them after a search in PBEsol, and corrected for its size", "program": "VASP 6.6.1, with our DFT code for the band gap and the permittivities, and pydefect 0.10.1 for the correction", "known_error": "Seven anion vacancies' levels were 0.5 eV from measured ones on average."}, "notes": ["The remaining notes are on the crystal's structure and ground state.", "With spin–orbit coupling a gap in r²SCAN is usually too narrow, so it needn't be nearer the real one than the gap without."], "caution": "Some of these results are doubtful; see the notes after them.", "structure": {"cell": {"a": 3.904, "c": 49.27}, "sites": [["Hg", "3a", 0, 0, 0], ["Ga", "3a", 0, 0, 0.1919], ["Ga", "3a", 0, 0, 0.398], ["Ga", "3a", 0, 0, 0.5885], ["Ga", "3a", 0, 0, 0.795], ["P", "3a", 0, 0, 0.0494], ["P", "3a", 0, 0, 0.2399], ["P", "3a", 0, 0, 0.4461], ["P", "3a", 0, 0, 0.843], ["Se", "3a", 0, 0, 0.6374]], "relaxed_in": "r²SCAN", "starting_structure": "a calculated one, made by putting other elements into a structure from the Materials Project or the Crystallography Open Database and relaxing it with the learned potential PET-OMat"}, "values": {"host_band_gap_eV": 1.63, "stable_charges": [1, 0, -1, -2], "further_charges_may_be_stable": true, "transition_levels": [{"charges": "+1/0", "above_valence_band_eV": 0.59, "below_conduction_band_eV": 1.05}, {"charges": "0/-1", "above_valence_band_eV": 1.08, "below_conduction_band_eV": 0.55}, {"charges": "-1/-2", "above_valence_band_eV": 1.6, "below_conduction_band_eV": 0.04}]}, "ground_state": {"method": "r²SCAN", "program": "our DFT code", "energy_above_hull_meV_per_atom": 29, "magnetic_order": "none"}, "notes_on_the_results": {"notes": ["Charges from +3 to −3 were calculated, in a supercell of 70 atoms whose images lie 10.3 Å apart. There, at one mean-value k-point, away from Γ, VASP relaxed 20 defect structures with PBEsol, and then, with r²SCAN, the best at each charge that the defect held. A relaxation stops, often at its first step in the second functional, once it is predicted to gain under 4 meV more in the first or 8 meV in the second, and that gain is counted. One that runs out of steps may have up to 50 meV left. The size correction (after Kumagai and Oba) uses a static permittivity of 12.9 to 14.5 by axis. Of three sites it is on the one that is lowest at a charge of +3, by 1.02 and 1.09 eV in PBEsol. Its other charges were started only there, and on another site its levels may differ. Of the four sites that P has, only three were calculated.", "VASP then ran HSE06 on five of the defect's structures and on the perfect cell, with the atoms held. Those are the states that were stable in r²SCAN or might become so, and the hybrid hasn't tested any other charge. The valence-band top is the perfect cell's highest level, moved by r²SCAN's step from its k-point to the true top, and the gap of 1.6 eV is HSE06's by our DFT code. These values leave out spin–orbit coupling, which narrows the ground state's gap by 0.11 eV.", "As the Fermi level rises through the gap, the defect's charge goes from +1 to 0, then −1, then −2. (+1/0) lies 0.59 eV above the valence-band top and 1.05 eV below the conduction-band bottom. (0/−1) lies 1.08 eV above the valence-band top and 0.55 eV below the conduction-band bottom. (−1/−2) lies 1.60 eV above the valence-band top and 0.04 eV below the conduction-band bottom.", "Counting from the valence-band top, the study from r²SCAN's energies, in the same gap, has (+1/0) at 0.42 eV; (0/−1) at 0.99 eV; (−1/−2) at 1.45 eV; (−2/−3) at 1.50 eV.", "At a charge of +1, one Hg atom nearby moves 1.6 Å towards the site, and then has 3 Ga at 3.02 to 3.22 Å and 3 Se at 3.47 to 3.62 Å. At a charge of 0, with one unpaired electron and 61% of the atoms' spin on two Ga and one Hg, one Hg atom nearby moves 2.3 Å, into the empty site, and then has 3 Ga at 2.62 to 2.75 Å. At a charge of −1, one Hg atom nearby moves 1.4 Å towards the site, and then has 3 Ga at 2.63 to 3.07 Å. At a charge of −2, with one unpaired electron and 55% of the atoms' spin on two Ga and one Hg, one Hg atom nearby moves 1.3 Å towards the site, and then has 3 Ga at 2.65 to 3.04 Å and 1 Se at 3.18 Å.", "That near the conduction-band bottom, and at so high a charge, (−1/−2) may not lie in the gap at all, given the error of the correction for the cell's size.", "At a charge of 0 it has in effect become Hg on P's site beside a vacancy of Hg. No barrier to that change was calculated, so a plain vacancy may persist, with other levels. Only the nearest neighbours are listed, so longer bonds may be left out.", "The study in r²SCAN has these doubts, which the hybrid hasn't tested. With the Fermi level at the valence-band top, Se on P's site and a distant vacancy of Se together cost 1.7 eV less, so there this vacancy may turn into such a pair.", "The remaining notes are on the crystal's structure and ground state.", "Without spin–orbit coupling, a narrow gap in r²SCAN of a compound of Sb, Te, Hg or Tl can be too wide as well as too narrow."]}, "run_times": {"this_property": ["Our DFT code, r²SCAN single point (10 atoms, 49 k-points): 11 s on 4 vCPUs (AMD EPYC).", "Our DFT code, HSE06 single point with band energies (10 atoms, 100 k-points, bands at 2 k-points): 40 min on 16 vCPUs (AMD EPYC).", "Our DFT code, r²SCAN single point with band energies (10 atoms, 121 k-points, bands at 4 k-points): 13 s on 4 vCPUs (AMD EPYC).", "Our DFT code, r²SCAN DFPT Γ-point phonons, permittivity and Born charges with their ground state (10 atoms, 128 k-points, 1,024-point k-mesh for the density and further k-points of its own for the field's response): 2.3 min on 16 vCPUs (AMD EPYC).", "pydefect, finite-size charge corrections, 25 runs: 2 to 3 s each on 4 vCPUs (AMD EPYC), summing to 66 s.", "Its runs, timed or not, include those on the perfect crystal, and the semilocal search for the defect's structures."]}}